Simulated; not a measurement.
{"formula": "Ca2Rh4IrB4", "space_group": "Fmmm", "property": "orbital make-up of the electronic states", "method": {"name": "r²SCAN, with Löwdin's projections of the states", "program": "our DFT code", "known_error": "In our tests on 61 crystals, our DFT code and VASP agreed within 0.05 eV on a centre and 1 point on a share nine times in ten, but another choice of orbitals often changes a share by 10 to 60% of itself, and typically moves a centre by 0.1 eV, or by 0.3 for an early metal's d and 0.7 for a metal's p."}, "notes": ["Our DFT code projects the states on free atoms' orbitals, made orthogonal by Löwdin's method, and our own script averages over energy, so counts and shares are approximate.", "A shell's centre is the mean energy of the middle 80% of its filled states, over all its element's atoms, and its marks are the means around their 10% and 90% points. Its count includes its share of the bonds, so a formally empty shell has one too.", "Energies are from the Fermi level, and states are counted down to −12 eV, or −17 for B 2p. A shell may have gaps between its marks, so its centre is a mean and needn't be a level. Weight in a distant band can pull a mark far out, and the centre too.", "Densities of states are of both spins, and are converged to about 5%, except beside narrow peaks and in dips. Those at the Fermi level are averaged over about 0.1 eV, so beside a steep edge they take in its tail.", "The rest of the states lies in shells that aren't named, such as most elements' outer s, or in no orbital, as between the atoms. Most metals' empty p shells aren't projected on, so their neighbours' counts and shares take in part of that weight.", "The empty d shell of Ca is projected on for the shares, and not for the counts.", "The d shell of Ca is wide enough to take in part of the neighbours' states, so its weight at the Fermi level can be too high.", "These states are calculated without spin–orbit coupling, which would split Ir 5d."], "values": {"filled_shells": {"Rh 4d": {"electrons_per_atom": 8.3, "centre_eV": -3.08, "lower_mark_eV": -6.0, "upper_mark_eV": -1.0}, "Ir 5d": {"electrons_per_atom": 7.9, "centre_eV": -3.17, "lower_mark_eV": -6.2, "upper_mark_eV": -1.1}, "B 2p": {"electrons_per_atom": 2.5, "centre_eV": -3.86, "lower_mark_eV": -6.1, "upper_mark_eV": -0.8}}, "states_at_the_fermi_level_per_eV_per_atom": 0.36, "mean_states_per_eV_per_atom_in_ranges_from_the_fermi_level": {"−1.5 to 0 eV": 0.67, "−0.3 to 0 eV": 0.44, "0 to 0.3 eV": 0.18, "0 to 1.5 eV": 0.19}, "shares_at_the_fermi_level_percent": {"Rh 4d": 38, "B 2p": 36, "Ir 5d": 8, "Ca 3d": 7, "the rest": 11}, "states_at_the_fermi_level_per_eV_per_atom_of_its_element": {"Ca 3d": 0.14, "Rh 4d": 0.37, "Ir 5d": 0.31, "B 2p": 0.35}}, "structure": {"cell": {"a": 5.455, "b": 9.808, "c": 11.197}, "sites": [["Ca", "8i", 0, 0, 0.3576], ["Rh", "8e", 0.25, 0.25, 0], ["Rh", "8f", 0.25, 0.25, 0.25], ["Ir", "4a", 0, 0, 0], ["B", "16m", 0, 0.1586, 0.1313]], "relaxed_in": "r²SCAN", "starting_structure": "a calculated one from the Open Quantum Materials Database"}, "ground_state": {"method": "r²SCAN", "program": "our DFT code", "energy_above_hull_meV_per_atom": 6, "magnetic_order": "none"}, "notes_on_the_results": {"notes": ["Within 1.5 eV of the Fermi level the density of states, per eV and atom and averaged over about 0.1 eV, is highest (1.21) at −1.15 eV. Within 1.5 eV of the Fermi level it is lowest (0.083) at +0.45 eV."]}, "run_times": {"this_property": ["Our DFT code, r²SCAN single point with density of states, 2 runs (11 atoms, 8×8×8 k-mesh, 15×15×15 k-mesh for the density of states): 30 to 33 s each on 16 vCPUs (AMD EPYC).", "Of these, the runs added for the analysis of the shells (methods run: r²SCAN) used 8.8 vCPU-minutes.", "Of these, the runs added for the analysis of the Fermi level (methods run: r²SCAN) used 8.0 vCPU-minutes.", "A calculation may also rest on runs that weren't added for it."]}}